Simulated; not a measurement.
{"formula": "Tl4HgCl4", "space_group": "I4/m", "property": "refractive index and optical absorption", "method": {"name": "r²SCAN+rVV10 by independent particles, moved to HSE06's gap, without excitons, local fields, phonons or spin–orbit coupling", "program": "dft", "known_error": "In our tests on 54 crystals with direct gaps over 1.2 eV, it missed the refractive index measured below the gap by 3% on average, while Abbe numbers were about a quarter too high, and absorption near the edge was often only half the measured."}, "notes": ["If p, d or f levels of Tl and Hg form a band edge, spin–orbit coupling mixes them, which can brighten a weak or forbidden transition, though not one that parity forbids.", "The onsets share the error of HSE06's gap. In our tests on ten halides of Tl or Pb, HSE06 without spin–orbit coupling missed the measured gap by 0.3 eV on average, either way.", "In our tests on five halides of Tl or Pb, HSE06's gap with the coupling was 0.4 to 1.0 eV narrower than the measured one.", "Coordinates of k are in the reciprocal axes of the conventional cell.", "The remaining notes are on the crystal's structure and ground state.", "Without spin–orbit coupling, the gap in r²SCAN+rVV10 of a halide of Tl or Pb is typically about 10% too narrow.", "With spin–orbit coupling a gap in r²SCAN+rVV10 is usually too narrow, so it needn't be nearer the real one than the gap without."], "caution": "Some of these results are doubtful; see the notes after them.", "values": {"refractive_index_at_long_wavelengths": 2.2, "electronic_permittivity": 4.82, "refractive_index_at_589_nm": 2.37, "refractive_index_at_589_nm_by_polarisation": {"across c": 2.46, "along c": 2.18}, "birefringence_at_long_wavelengths": 0.187, "birefringence_at_589_nm": 0.28, "abbe_number": null, "onset_of_direct_absorption_at_1_per_μm_eV": 2.74, "onset_above_band_gap_eV": 0.11, "onset_of_direct_absorption_at_10_per_μm_eV": 3.25, "direct_absorption_at_589_nm_per_μm": 0, "efficiency_of_an_ideal_solar_cell_0.5_μm_thick_by_direct_absorption_percent": 7.5}, "structure": {"cell": {"a": 9.983, "c": 6.253}, "sites": [["Tl", "8h", 0.1117, 0.3079, 0], ["Hg", "2a", 0, 0, 0], ["Cl", "8h", 0.1905, 0.5952, 0]], "relaxed_in": "r²SCAN+rVV10", "starting_structure": "a calculated one from the Alexandria database"}, "ground_state": {"method": "r²SCAN+rVV10", "program": "dft", "energy_above_hull_meV_per_atom": 116, "magnetic_order": "none"}, "notes_on_the_results": {"notes": ["Every transition is moved up by 0.41 eV, which makes the least direct gap 2.72 eV, as in HSE06. The band gap in HSE06 is 2.63 eV, and without phonons nothing is absorbed between the two.", "The transition across r²SCAN+rVV10's least direct gap, at the zone-boundary point k = (0.5, 0.5, 0.5), is weak: its Kane energy 2|p|²/m is 0.56 eV, as a mean over polarisations (0.00 across c and 1.7 along c). The first transition at that point whose mean Kane energy is 1 eV or more lies 0.55 eV higher.", "The polarisations' onsets lie close together: their spread, from where one reaches 1 per μm to where all do, is 0.05 eV.", "Up to 10 eV, the mean ε₂, smoothed by 0.1 eV, has peaks of 6.2 at 4.1 eV, 5.8 at 5.6 eV and 3.9 at 8.0 eV.", "The mean index rises by 0.1805 from 656 to 486 nm, for an Abbe number of 7.6, which doesn't count, since the crystal absorbs at or near those wavelengths.", "Sunlight (AM1.5G) offers 4.7 mA/cm² above the band gap of 2.63 eV, of which a film 500 nm thick on a mirror, with no reflection at its front, absorbs 3.5 by direct transitions. With only the radiative loss of a perfect absorber with that gap, a film's efficiency would be 7.5%.", "Spin–orbit coupling, which is left out, narrows the least direct gap by 0.16 eV, and may move the onsets by as much. A solar cell's efficiency could be far from this one."]}, "run_times": {"this_property": ["HSE06 single point with band energies (9 atoms, 45 k-points, bands at 4 k-points): 26 s on 16 vCPUs (Intel Xeon).", "r²SCAN+rVV10 single point with independent-particle optics (9 atoms, 48 k-points, 12-point k-mesh for the optics, 104 bands, k·p interpolation between the k-points): 56 s on 4 vCPUs (Intel Xeon).", "r²SCAN+rVV10 single point with independent-particle optics (9 atoms, 48 k-points, 1 k-point for the optics, 19 empty bands): 39 s on 4 vCPUs (Intel Xeon).", "Together these used 13 vCPU-minutes."]}}